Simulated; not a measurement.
{"formula": "GdFeO3", "space_group": "Pnma", "property": "the elastic constants, and the bulk, shear and Young's moduli", "method": {"name": "small strains, starting from the crystal as relaxed in r²SCAN", "program": "VASP 6.6.1", "run_in": "r²SCAN", "as_run": ["VASP strained the relaxed crystal, in r²SCAN."], "in_general": "The cell is strained slightly along each independent direction, its atoms are relaxed, and the elastic constants are read from the stresses, in the ground state's own method and magnetic order. The moduli are Hill's means for a dense polycrystal at 0 K. They say how a perfect crystal gives at first, and nothing of when it yields or breaks. Our DFT code, VASP or ABINIT gives the forces and stresses, and our own scripts fit the constants to them. Outside our DFT code they also relax the atoms, and they correct VASP's stress for its cutoff."}, "notes": ["VASP strained the relaxed crystal, in r²SCAN."], "structure": {"cell": {"a": 5.615, "b": 7.656, "c": 5.334}, "sites": [["Gd", "4c", 0.0648, 0.25, 0.4832], ["Fe", "4a", 0, 0, 0], ["O", "4c", 0.4665, 0.25, 0.6026], ["O", "8d", 0.1985, 0.5533, 0.6968]], "relaxed_in": "r²SCAN", "starting_structure": "a measured one from the Crystallography Open Database"}, "values": {"bulk_modulus_in_GPa": 190, "shear_modulus_in_GPa": 85, "Young's_modulus_in_GPa": 222}, "notes_on_the_results": {"notes": ["Elastic constants in GPa (atoms relaxed under strains of about 1%, x along a and y in the plane of a and b): C₁₁ = 287, C₁₂ = 145, C₁₃ = 143, C₂₂ = 287, C₂₃ = 134, C₃₃ = 297, C₄₄ = 90.5, C₅₅ = 76.6, C₆₆ = 115.", "A polycrystal, by Hill's mean: bulk modulus 190 GPa, shear modulus 85.1 GPa, Young's modulus 222 GPa, Poisson's ratio 0.31."]}, "run_times": {"this_calculation": ["The learned potential PET-OMat, finite-difference Hessian to precondition DFT's relaxation, 7 runs (20 atoms): 11 to 14 s each on 4 vCPUs, summing to 88 s.", "VASP, r²SCAN relaxation in a fixed cell for the elastic constants, 7 runs (20 atoms, 90 k-points, spin-polarised): from 24 min (2 steps) to 68 min (5 steps) on 32 vCPUs, summing to 5.4 h.", "Together these used 173 vCPU-hours."]}}